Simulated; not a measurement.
{"formula": "Y2Fe3Al", "space_group": "P6_3/mmc", "property": "orbital make-up of the electronic states", "method": {"name": "r²SCAN, with Löwdin's projections of the states", "program": "our DFT code", "known_error": "In our tests on 61 crystals, our DFT code and VASP agreed within 0.05 eV on a centre and 1 point on a share nine times in ten, but another choice of orbitals often changes a share by 10 to 60% of itself, and typically moves a centre by 0.1 eV, or by 0.3 for an early metal's d and 0.7 for a metal's p."}, "notes": ["Our DFT code projects the states on free atoms' orbitals, made orthogonal by Löwdin's method, and our own script averages over energy, so counts and shares are approximate.", "A shell's centre is the mean energy of the middle 80% of its filled states, over all its element's atoms, and its marks are the means around their 10% and 90% points. Its count includes its share of the bonds, so a formally empty shell has one too.", "Energies are from the Fermi level, and states are counted down to −12 eV, or −17 for Y 4d and Al 3p. A shell may have gaps between its marks, so its centre is a mean and needn't be a level. Weight in a distant band can pull a mark far out, and the centre too.", "Densities of states are of both spins, and are converged to about 5%, except beside narrow peaks and in dips. Those at the Fermi level are averaged over about 0.1 eV, so beside a steep edge they take in its tail.", "The rest of the states lies in shells that aren't named, such as most elements' outer s, or in no orbital, as between the atoms. Most metals' empty p shells aren't projected on, so their neighbours' counts and shares take in part of that weight.", "The d shell of Y is wide enough to take in part of the neighbours' states, so its weight in the filled states and at the Fermi level can be too high.", "The remaining notes are on the crystal's structure and ground state.", "r²SCAN puts the magnetic metals Cr, Fe and Co too low in energy beside many of their compounds, so one that has been made can seem unstable, most of all where that element is among its competing phases.", "r²SCAN can give a metal moments that are too large, or that the real one lacks, and can choose the wrong order."], "structure": {"cell": {"a": 5.292, "c": 8.684}, "sites": [["Y", "4f", "1/3", "2/3", 0.0641], ["Fe", "6h", 0.8312, 0.6624, 0.25], ["Al", "2a", 0, 0, 0]], "relaxed_in": "r²SCAN", "starting_structure": "a guess, made by putting other elements into a known structure and scaling its cell"}, "values": {"filled_shells": {"Y 4d": {"electrons_per_atom": 2.3, "centre_eV": -1.71, "lower_mark_eV": -4.3, "upper_mark_eV": -0.3}, "Fe 3d": {"electrons_per_atom": 6.7, "centre_eV": -2.16, "lower_mark_eV": -3.5, "upper_mark_eV": -0.5}, "Al 3p": {"electrons_per_atom": 2.6, "centre_eV": -2.28, "lower_mark_eV": -4.6, "upper_mark_eV": -0.4}}, "states_at_the_fermi_level_per_eV_per_atom": 0.66, "mean_states_per_eV_per_atom_in_ranges_from_the_fermi_level": {"−1.5 to 0 eV": 1.21, "−0.3 to 0 eV": 0.99, "0 to 0.3 eV": 0.53, "0 to 1.5 eV": 0.67}, "shares_at_the_fermi_level_percent": {"Fe 3d": 47, "Y 4d": 27, "Al 3p": 10, "the rest": 16}, "states_at_the_fermi_level_per_eV_per_atom_of_its_element": {"Y 4d": 0.54, "Fe 3d": 0.61, "Al 3p": 0.41}}, "ground_state": {"method": "r²SCAN", "program": "our DFT code", "energy_above_hull_meV_per_atom": 53, "magnetic_order": "antiferromagnetic"}, "notes_on_the_results": {"notes": ["Within 1.5 eV of the Fermi level the density of states, per eV and atom and averaged over about 0.1 eV, is highest (1.88) at −0.45 eV. It stays above half of that from −1.13 to −0.18 eV. Within 1.5 eV of the Fermi level it is lowest (0.31) at +0.35 eV."]}, "run_times": {"this_property": ["Our DFT code, r²SCAN single point with density of states (12 atoms, 256 k-points, 1,568-point k-mesh for the density of states, spin-polarised): 89 s on 16 vCPUs (Intel Xeon)."]}}